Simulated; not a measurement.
{"formula": "Cu2GeS3", "space_group": "Cc", "property": "the elastic constants, and the bulk, shear and Young's moduli", "method": {"name": "small strains, starting from the crystal as relaxed in r²SCAN", "program": "our DFT code", "run_in": "r²SCAN", "as_run": ["Our DFT code strained the relaxed crystal, in r²SCAN."], "in_general": "The cell is strained slightly along each independent direction, its atoms are relaxed, and the elastic constants are read from the stresses, in the ground state's own method and magnetic order. The moduli are Hill's means for a dense polycrystal at 0 K. They say how a perfect crystal gives at first, and nothing of when it yields or breaks. Our DFT code, VASP or ABINIT gives the forces and stresses, and our own scripts fit the constants to them. Outside our DFT code they also relax the atoms, and they correct VASP's stress for its cutoff."}, "notes": ["Our DFT code strained the relaxed crystal, in r²SCAN."], "values": {"bulk_modulus_in_GPa": 82, "shear_modulus_in_GPa": 37, "Young's_modulus_in_GPa": 96}, "structure": {"cell": {"a": 6.423, "b": 11.211, "c": 6.443, "beta": 109.05}, "sites": [["Cu", "4a", 0, 0.0848, 0], ["Cu", "4a", 0.0043, 0.2521, 0.4993], ["Ge", "4a", 0.02, 0.4126, 0.0186], ["S", "4a", 0.3796, 0.0824, 0.1328], ["S", "4a", 0.3807, 0.2471, 0.6259], ["S", "4a", 0.384, 0.4155, 0.1243]], "relaxed_in": "r²SCAN", "starting_structure": "a calculated one from the Materials Project"}, "notes_on_the_results": {"notes": ["Elastic constants in GPa (atoms relaxed under strains of about 1%, x along a and y in the plane of a and b): C₁₁ = 145, C₁₂ = 56.4, C₁₃ = 47.6, C₂₂ = 146, C₂₃ = 48.4, C₃₃ = 143, C₄₄ = 30.7, C₅₅ = 31.5, C₆₆ = 42.5, C₁₅ = 13.4, C₂₅ = −13.5, C₃₅ = 0.8, C₄₆ = −12.2.", "A polycrystal, by Hill's mean: bulk modulus 82.1 GPa, shear modulus 37.0 GPa, Young's modulus 96.5 GPa, Poisson's ratio 0.30."]}, "run_times": {"this_calculation": ["Our DFT code, r²SCAN relaxation in a fixed cell for the elastic constants, 8 runs (12 atoms, 11×11×11 k-mesh): from 3.5 min (6 steps) to 18 min (5 steps) on 16 vCPUs, summing to 54 min."]}}